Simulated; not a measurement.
{"formula": "Y2Pd5Cu5", "space_group": "Pmmm", "property": "electric field gradients and quadrupole couplings", "method": {"name": "r²SCAN", "program": "our DFT code", "known_error": "In our tests on 74 crystals, 83 quadrupole couplings of various elements lay typically 10% from the measured ones, and within 25% four times in five, though small ones can be far off."}, "notes": ["The gradients are for atoms at rest. Vzz is the tensor's principal value of largest size. A coupling is the size of eQVzz/h, for the isotope's tabulated quadrupole moment Q (Stone, IAEA, INDC(NDS)-0833, 2021). A site's number counts its element's sites in the structure's order."], "caution": "Some of these results are doubtful; see the notes after them.", "structure": {"cell": {"a": 4.319, "b": 4.999, "c": 8.917}, "sites": [["Y", "1a", 0, 0, 0], ["Y", "1g", 0, 0.5, 0.5], ["Pd", "1d", 0.5, 0, 0.5], ["Pd", "2q", 0, 0, 0.3224], ["Pd", "2r", 0, 0.5, 0.1651], ["Cu", "1f", 0.5, 0.5, 0], ["Cu", "4v", 0.5, 0.2498, 0.2425]], "relaxed_in": "r²SCAN", "starting_structure": "a calculated one from the Alexandria database"}, "values": {"sites": {"Y1": {"Vzz_1e21_V_per_m2": 10.9, "asymmetry": 0.0}, "Y2": {"Vzz_1e21_V_per_m2": 10.3, "asymmetry": 0.11}, "Pd1": {"Vzz_1e21_V_per_m2": 8.46, "asymmetry": 0.8, "isotope": "105Pd", "quadrupole_coupling_size_MHz": 135, "highest_NQR_line_MHz": 36.9}, "Pd2": {"Vzz_1e21_V_per_m2": -6.61, "asymmetry": 0.54, "isotope": "105Pd", "quadrupole_coupling_size_MHz": 105, "highest_NQR_line_MHz": 30.1}, "Pd3": {"Vzz_1e21_V_per_m2": -5.64, "asymmetry": 0.13, "isotope": "105Pd", "quadrupole_coupling_size_MHz": 90.0, "highest_NQR_line_MHz": 26.9}, "Cu1": {"Vzz_1e21_V_per_m2": 4.76, "asymmetry": 0.59, "Vzz_axis": "along b", "isotope": "63Cu", "quadrupole_coupling_size_MHz": 25.3, "highest_NQR_line_MHz": 13.4}, "Cu2": {"Vzz_1e21_V_per_m2": 4.55, "asymmetry": 0.63, "Vzz_axis": "at 57° to its shortest bond (to Cu)", "isotope": "63Cu", "quadrupole_coupling_size_MHz": 24.2, "highest_NQR_line_MHz": 12.9}}}, "ground_state": {"method": "r²SCAN", "program": "our DFT code", "energy_above_hull_meV_per_atom": 38, "magnetic_order": "none"}, "notes_on_the_results": {"notes": ["By Löwdin's projections, Cu1's d orbitals hold 9.76 electrons, and dxy + dx²−y² − (dxz + dyz)/2 − dz² is −0.02, with z along the axis of Vzz; Cu2's d orbitals hold 9.76 electrons, and dxy + dx²−y² − (dxz + dyz)/2 − dz² is −0.03, with z along the axis of Vzz. These counts move charge from anions to cations, so they compare only between sites with like neighbours, and to about 0.03 electron. A positive imbalance makes Vzz more positive, but uneven p orbitals, which aren't counted, often outweigh it.", "The gradient at Pd1, Pd2 and Pd3 is what is left of large parts that cancel. In our repeats of gradients over 0.3 × 10²¹ V/m² that passed our other checks, our DFT code's and VASP's sizes differed by over a quarter at 3 of 36 sites of Pd and 12 of 55 of Pt.", "At Y1, Y2, Pd1, Pd2 and Pd3, a coarser mesh of k-points may change the gradient by up to a quarter, or by 0.04 × 10²¹ V/m² where it is small.", "Where the asymmetry is near 1, Vzz's sign and axis say little.", "The remaining notes are on the crystal's structure and ground state.", "Learned potentials relaxed some other structures of this formula and put them higher, and DFT didn't calculate them, so one may still be lower."]}, "run_times": {"this_property": ["Our DFT code, r²SCAN single point with electric field gradients (12 atoms, 900 k-points): 23 s on 16 vCPUs (AMD EPYC).", "Our DFT code, r²SCAN single point with electric field gradients (12 atoms, 448 k-points): 41 s on 4 vCPUs (AMD EPYC).", "Our DFT code, r²SCAN single point (12 atoms, 448 k-points): 57 s on 4 vCPUs (AMD EPYC).", "Together these used 13 vCPU-minutes."]}}